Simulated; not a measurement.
{"formula": "C18H18O4", "space_group": "P-1", "property": "spin–orbit splittings at the band edges", "method": {"name": "r²SCAN with spin–orbit coupling", "program": "dft", "known_error": "In our tests on 11 semiconductors with no atom heavier than tellurium, r²SCAN's split-off energies were typically 5% under the measured ones (in Carrier and Wei, arXiv:cond-mat/0403409), while its gaps are usually too narrow, and its spin splittings have had only one test against measurement (Sakano et al., arXiv:1205.3005)."}, "notes": ["The bands, and so the gap, were made self-consistent with spin–orbit coupling, with no atom moved.", "The crystal has an inversion, which with time reversal keeps every level twofold, so no band's spins are split.", "Coordinates of k are in the reciprocal axes of the conventional cell.", "The remaining notes are on the crystal's structure and ground state.", "In a crystal of molecules, the gap in r²SCAN+rVV10 was typically 35 to 45% narrower than by G₀W₀ in our tests."], "structure": {"cell": {"a": 4.322, "b": 7.912, "c": 10.866, "alpha": 74.58, "beta": 86.18, "gamma": 81.06}, "sites": [["C", "2i", 0.054, 0.2783, 0.2021], ["C", "2i", 0.0496, 0.5707, 0.3006], ["C", "2i", 0.1017, 0.5706, 0.6336], ["C", "2i", 0.0986, 0.719, 0.6803], ["C", "2i", 0.2034, 0.4168, 0.135], ["C", "2i", 0.2052, 0.5634, 0.1846], ["C", "2i", 0.2486, 0.8687, 0.6075], ["C", "2i", 0.3953, 0.8391, 0.1616], ["C", "2i", 0.4171, 0.0413, 0.9369], ["H", "2i", 0.0518, 0.1646, 0.1648], ["H", "2i", 0.0415, 0.6855, 0.3378], ["H", "2i", 0.1626, 0.9065, 0.1795], ["H", "2i", 0.2249, 0.5659, 0.5439], ["H", "2i", 0.1923, 0.1181, 0.9541], ["H", "2i", 0.3219, 0.4146, 0.0444], ["H", "2i", 0.3738, 0.8522, 0.5181], ["H", "2i", 0.3666, 0.9377, 0.8949], ["H", "2i", 0.5157, 0.7914, 0.2523], ["O", "2i", 0.2409, 1.007, 0.6389], ["O", "2i", 0.3621, 0.6909, 0.1128]], "relaxed_in": "r²SCAN+rVV10", "starting_structure": "a measured one from the Crystallography Open Database"}, "values": {"r²SCAN_gap_without_the_coupling_eV": 3.12, "r²SCAN_gap_with_the_coupling_eV": 3.12, "valence_top_at": "near k = (0.5, 0.25, −0.25)", "conduction_bottom_at": "near k = (−0.08, 0.13, 0.35)", "valence_spin_splitting_meV": 0, "valence_spin_splitting_coefficient_α_eV_Å": 0, "conduction_spin_splitting_meV": 0, "conduction_spin_splitting_coefficient_α_eV_Å": 0}, "ground_state": {"method": "r²SCAN+rVV10", "program": "dft", "energy_above_hull_meV_per_atom": 203, "magnetic_order": "none"}, "notes_on_the_results": {"notes": ["Without the coupling, neither edge is a threefold level that lies clear of the other bands, so no split-off energy is given.", "The remaining notes are on the crystal's structure and ground state.", "Its volume ends 6% smaller than in the measured structure from which it began. The calculation leaves out thermal and zero-point expansion."]}, "run_times": {"this_property": ["r²SCAN single point, 2 runs (40 atoms): 7 s (30 k-points) and 19 s (135 k-points) on 16 vCPUs (Intel Xeon).", "r²SCAN single point with band energies, 3 runs (40 atoms, 30 k-points): from 7 s (bands at 15 k-points) to 31 s (bands at 112 k-points) on 16 vCPUs (Intel Xeon), summing to 47 s.", "r²SCAN+SOC single point with band energies (40 atoms, 30 k-points, with a search for the band edges over many further k-points): 33 s on 16 vCPUs (Intel Xeon).", "Together these used 28 vCPU-minutes."]}}